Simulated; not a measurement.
{"material": "amorphous SiO₂/largely crystalline HfO₂ with an oxide layer of 75% Ti and 25% Nb", "family": "dipole layers between amorphous silica and largely crystalline hafnia", "design": {"dopant": "Ti", "codopant": "Nb", "share": 25}, "added_cations_1e14_per_cm2": {"Nb": 1.81, "Ti": 5.44}, "method": "Learned potentials made this structure. NEP89 quenched the two films, and PET-MAD relaxed them, and then, with every mass set to 25 u, melted the middle of the stack at 5000 K, held it at 3200 K for 4.5 ps, cooled it to 1400 K in 9 ps and then to 100 K, and relaxed it. r²SCAN at 500 eV (PAW, Γ point, dipole correction) then relaxed it for up to 12 steps, towards 0.12 eV/Å. Atoms tagged 0 stayed where the potentials put them, and those tagged 2 moved as one body. The undoped stacks' and crystalline oxides' values were calculated beforehand in the DFT code, with the same PAW files. A threshold shift is the vacuum step of a blank, which is the same stack with a layer of HfO₂, less this stack's.", "check_against_measurements": "This method missed its check: for six elements, differences between mean shifts were 0.32 V off, where 0.25 was allowed and predicting no change gives 0.44. That supports a large change's direction, and not its size. The other quantities are unchecked. No measured shift was compared for Nb. Measured with Ti alone, in other stacks: about +0.25 V for 1 nm of its oxide (Maeng et al., Applied Physics Letters 96, 082905, 2010).", "limits": "There is no silicon channel, gate metal or fixed charge, and the layer was put at the interface by hand. The potentials have no explicit long-range electrostatics. PET-MAD's energies favour large dipoles more than r²SCAN's do, so it probably exaggerates differences between layers. The slab's free faces can set its gap. The melt's height is fixed by an assumed volume for each oxide, which the added thickness mostly repeats.", "note": "This is one small glass. Its step scatters from glass to glass by 0.6 to 1.2 V, depending on the layer, so only the mean of many is a prediction. A state's shares are as the DFT code divides it among the atoms, and another division would give other shares.", "zero_of_the_shifts": "The blank only adds HfO₂ to HfO₂, which should shift nothing, yet its vacuum step lies 0.26 ± 0.05 V from that of the stack with no layer, for an unknown cause. So the zero of these shifts is unsure by about that much, and those from the blank were mostly more negative than the measured ones. This layer's mean shift is negative from the blank and positive from the stack with no layer, so the calculation doesn't show which way it moves a threshold.", "threshold_shift_of_all_cells_V": {"mean": -0.107, "standard_error": 0.066, "cells": 125, "mean_from_the_stack_with_no_layer": 0.155}, "r2SCAN": {"vacuum_step_hafnia_less_silica_eV": -1.533, "slab_gap_eV": 2.805, "highest_filled_state_shares": {"Si": 0.0, "O": 0.93, "Hf": 0.05, "Ti": 0.01, "Nb": 0.0}, "lowest_empty_state_shares": {"Si": 0.0, "O": 0.2, "Hf": 0.04, "Ti": 0.74, "Nb": 0.01}, "threshold_shift_V": 0.053, "largest_force_left_eV_per_angstrom": 0.09, "dopants": {"Nb": {"effective_coordination_number": 4.26, "oxygen_bond_angstrom": 1.876, "share_of_its_oxygens_on_Si": 0.11, "share_of_its_oxygens_on_Hf": 0.78}, "Ti": {"effective_coordination_number": 4.29, "oxygen_bond_angstrom": 1.879, "share_of_its_oxygens_on_Si": 0.52, "share_of_its_oxygens_on_Hf": 0.44}}, "Si_O_Si_bridges": 41, "oxygens_on_one_Si": 14, "O_O_bonds": 0}, "structure_from_the_learned_potentials": {"cell_angstrom": [10.5, 10.5, 29.0], "elements": "Si O Si O O O O O O Si O O Si O O O Si O O O Si O O O Si O O O O O Si O Si Si Si Si Si Si O O O O O Si Si O O O Si O O Si O Si Si O O Si O Si O O O O Si O O O O O Si O O Hf O O O O O O O O Hf Hf O Hf O O Hf O O O O O O O O O Hf Hf Hf Hf Hf Hf Hf O Hf O O O O O Hf Hf Hf Hf O O O Hf O O O Hf O O O Hf O O O O O Hf Hf O O O O Hf O Hf O O O O Ti O O Ti O Ti O Nb O Ti O O O Ti O O Ti O O O O Nb O", "tags": "0010100110000100011111110000010100001110001101101101011001100100011011102112212211121121212121122212121112211112112122112222112222121221121212211111111111111111111111111", "positions_angstrom": [[4.132, 8.754, 5.834], [2.688, 8.373, 5.132], [0.243, 9.78, 12.186], [7.721, 10.191, 6.195], [4.857, 1.714, 9.986], [3.812, 10.216, 6.442], [1.936, 1.716, 5.952], [4.107, 2.443, 12.726], [5.781, 7.038, 14.607], [5.612, 3.394, 6.546], [0.353, 2.418, 8.042], [10.269, 0.332, 6.548], [8.254, 7.881, 8.369], [9.805, 2.648, 10.199], [8.756, 3.938, 7.804], [3.432, 5.638, 8.252], [9.342, 2.672, 8.636], [2.13, 2.168, 10.442], [1.626, 6.71, 13.056], [7.028, 3.186, 10.441], [2.523, 5.626, 13.847], [4.636, 4.15, 10.62], [7.453, 5.57, 11.416], [1.517, 6.526, 10.153], [0.407, 1.832, 6.504], [3.043, 1.366, 8.222], [9.001, 9.326, 8.352], [4.945, 4.82, 6.122], [0.233, 7.231, 5.454], [0.115, 8.235, 11.661], [9.237, 6.753, 5.892], [3.662, 7.797, 9.539], [8.638, 3.799, 6.178], [2.546, 6.866, 8.877], [3.883, 5.871, 6.697], [1.753, 7.31, 5.979], [0.788, 6.732, 11.641], [3.102, 9.35, 13.384], [3.333, 10.234, 10.299], [9.83, 2.774, 5.677], [2.514, 5.866, 5.802], [5.71, 3.415, 8.15], [0.424, 0.291, 10.917], [0.604, 1.909, 10.936], [7.04, 8.724, 5.976], [6.522, 1.209, 13.065], [9.406, 10.419, 12.907], [8.46, 1.379, 8.158], [5.56, 3.139, 9.727], [8.492, 3.245, 12.644], [4.424, 7.41, 6.722], [7.305, 7.156, 11.165], [5.634, 8.903, 5.172], [4.538, 3.932, 12.243], [7.31, 4.024, 11.829], [9.16, 6.843, 7.515], [8.917, 5.226, 5.464], [3.307, 1.238, 9.788], [8.206, 7.383, 9.863], [3.354, 1.25, 6.653], [6.888, 8.104, 7.498], [10.333, 5.43, 11.975], [7.098, 3.296, 5.881], [4.581, 2.198, 6.142], [8.854, 0.055, 7.308], [3.47, 9.147, 14.956], [4.277, 10.346, 12.749], [1.863, 7.658, 7.599], [5.928, 7.945, 10.943], [3.605, 5.084, 12.789], [4.916, 1.202, 13.398], [8.114, 7.74, 5.229], [9.108, 1.585, 23.814], [6.803, 5.028, 18.274], [7.959, 5.022, 20.185], [6.299, 1.583, 23.864], [9.109, 5.088, 23.811], [1.014, 10.148, 19.016], [1.369, 3.334, 22.052], [3.864, 8.584, 23.815], [8.148, 8.407, 20.068], [10.347, 3.517, 17.863], [9.86, 7.179, 16.725], [10.403, 10.332, 23.44], [3.441, 8.135, 12.352], [3.553, 3.23, 19.591], [3.859, 1.59, 23.81], [7.764, 3.23, 18.098], [7.736, 1.585, 22.341], [8.461, 1.334, 15.146], [3.9, 6.833, 21.855], [2.491, 3.796, 17.961], [9.115, 8.586, 23.814], [8.829, 6.841, 15.031], [8.572, 6.066, 17.937], [3.856, 5.088, 23.815], [6.298, 5.083, 23.865], [3.894, 3.341, 21.855], [4.137, 7.153, 19.753], [5.153, 6.834, 23.44], [6.461, 1.785, 18.733], [2.488, 5.086, 22.339], [9.363, 3.386, 19.587], [9.31, 6.603, 19.795], [7.866, 10.447, 16.535], [6.619, 3.335, 22.051], [10.406, 6.834, 23.436], [0.496, 2.466, 12.465], [7.877, 1.714, 20.227], [7.452, 10.404, 18.714], [0.745, 5.687, 16.608], [9.145, 3.333, 21.857], [1.603, 5.57, 18.48], [0.767, 3.54, 16.186], [7.736, 5.085, 22.34], [3.224, 10.358, 19.603], [9.148, 10.333, 21.856], [1.05, 5.085, 23.862], [5.438, 3.731, 19.089], [9.437, 0.15, 19.69], [1.049, 1.583, 23.868], [6.305, 8.586, 23.866], [6.622, 10.334, 22.048], [5.149, 3.335, 23.438], [3.229, 6.216, 15.168], [4.634, 1.358, 19.297], [6.624, 6.836, 22.054], [5.156, 10.333, 23.439], [1.372, 10.335, 22.052], [3.899, 10.331, 21.858], [10.363, 1.755, 20.017], [9.149, 6.836, 21.854], [0.144, 5.06, 19.939], [2.492, 8.586, 22.341], [2.485, 1.585, 22.341], [2.472, 1.626, 20.267], [2.962, 5.218, 20.147], [1.375, 6.836, 22.046], [4.537, 1.066, 14.96], [10.399, 3.333, 23.441], [9.603, 0.427, 17.582], [7.741, 8.585, 22.342], [1.056, 8.583, 23.864], [0.274, 7.318, 18.629], [7.905, 7.844, 12.507], [5.062, 9.064, 19.449], [4.271, 8.758, 10.878], [3.071, 10.362, 17.479], [2.698, 8.492, 20.259], [10.364, 3.996, 13.202], [6.08, 6.798, 19.139], [6.746, 8.569, 18.708], [5.288, 8.59, 16.836], [0.968, 10.448, 17.119], [8.04, 8.478, 17.203], [4.608, 6.873, 16.162], [5.618, 5.548, 16.76], [1.56, 4.365, 14.24], [1.569, 9.856, 13.168], [4.449, 10.193, 16.21], [0.377, 8.93, 16.232], [6.042, 4.053, 12.835], [8.309, 1.337, 13.431], [6.077, 0.794, 16.928], [7.246, 9.531, 14.824], [3.282, 6.752, 17.994], [1.203, 1.523, 16.158], [7.41, 7.783, 14.3], [9.792, 3.688, 14.88]]}, "structure_after_r2SCAN": {"cell_angstrom": [10.5, 10.5, 29.0], "elements": "Si O Si O O O O O O Si O O Si O O O Si O O O Si O O O Si O O O O O Si O Si Si Si Si Si Si O O O O O Si Si O O O Si O O Si O Si Si O O Si O Si O O O O Si O O O O O Si O O Hf O O O O O O O O Hf Hf O Hf O O Hf O O O O O O O O O Hf Hf Hf Hf Hf Hf Hf O Hf O O O O O Hf Hf Hf Hf O O O Hf O O O Hf O O O Hf O O O O O Hf Hf O O O O Hf O Hf O O O O Ti O O Ti O Ti O Nb O Ti O O O Ti O O Ti O O O O Nb O", "tags": "0010100110000100011111110000010100001110001101101101011001100100011011102112212211121121212121122212121112211112112122112222112222121221121212211111111111111111111111111", "positions_angstrom": [[4.132, 8.754, 5.834], [2.688, 8.373, 5.132], [0.182, 9.925, 12.184], [7.721, 10.191, 6.195], [4.807, 1.88, 10.058], [3.812, 10.216, 6.442], [1.936, 1.716, 5.952], [3.928, 2.822, 12.678], [5.703, 7.738, 14.548], [5.612, 3.394, 6.546], [0.353, 2.418, 8.042], [10.269, 0.332, 6.548], [8.254, 7.881, 8.369], [9.797, 2.741, 10.197], [8.756, 3.938, 7.804], [3.432, 5.638, 8.252], [9.342, 2.672, 8.636], [2.126, 2.269, 10.413], [1.601, 6.975, 12.93], [6.994, 3.345, 10.464], [2.521, 5.962, 13.777], [4.643, 4.385, 10.569], [7.522, 5.7, 11.553], [1.458, 6.592, 10.109], [0.407, 1.832, 6.504], [3.043, 1.366, 8.222], [9.001, 9.326, 8.352], [4.945, 4.82, 6.122], [0.233, 7.231, 5.454], [0.057, 8.413, 11.558], [9.237, 6.753, 5.892], [3.629, 7.802, 9.578], [8.638, 3.799, 6.178], [2.546, 6.866, 8.877], [3.883, 5.871, 6.697], [1.753, 7.31, 5.979], [0.722, 6.91, 11.563], [3.046, 9.629, 13.44], [3.384, 10.309, 10.306], [9.83, 2.774, 5.677], [2.514, 5.866, 5.802], [5.71, 3.415, 8.15], [0.428, 0.449, 10.949], [0.61, 2.063, 10.961], [7.04, 8.724, 5.976], [6.316, 1.536, 13.068], [9.347, 10.564, 12.893], [8.46, 1.379, 8.158], [5.532, 3.281, 9.742], [8.47, 3.318, 12.653], [4.424, 7.41, 6.722], [7.299, 7.245, 11.186], [5.634, 8.903, 5.172], [4.509, 4.25, 12.198], [7.299, 4.137, 11.873], [9.16, 6.843, 7.515], [8.917, 5.226, 5.464], [3.3, 1.324, 9.795], [8.172, 7.391, 9.858], [3.354, 1.25, 6.653], [6.888, 8.104, 7.498], [10.284, 5.619, 11.946], [7.098, 3.296, 5.881], [4.581, 2.198, 6.142], [8.854, 0.055, 7.308], [3.463, 9.486, 15.031], [4.054, 10.744, 12.798], [1.863, 7.658, 7.599], [5.882, 7.954, 10.957], [3.662, 5.469, 12.749], [4.718, 1.596, 13.376], [8.114, 7.74, 5.229], [8.915, 2.301, 23.762], [6.628, 5.726, 18.224], [7.778, 5.724, 20.134], [6.106, 2.299, 23.812], [8.916, 5.804, 23.759], [0.842, 10.837, 18.997], [1.176, 4.05, 22.0], [3.671, 9.3, 23.763], [7.991, 9.111, 20.011], [10.134, 4.072, 17.798], [9.708, 7.834, 16.692], [10.21, 11.048, 23.388], [3.527, 8.399, 12.486], [3.385, 3.936, 19.54], [3.666, 2.306, 23.758], [7.561, 3.929, 18.021], [7.543, 2.301, 22.289], [8.515, 1.83, 15.069], [3.707, 7.549, 21.803], [2.304, 4.497, 17.915], [8.921, 9.302, 23.762], [8.682, 7.388, 15.027], [8.409, 6.745, 17.902], [3.663, 5.804, 23.763], [6.105, 5.799, 23.813], [3.7, 4.057, 21.803], [3.975, 7.864, 19.707], [4.96, 7.55, 23.389], [6.281, 2.472, 18.634], [2.294, 5.801, 22.287], [9.178, 4.063, 19.524], [9.142, 7.292, 19.749], [7.754, 11.075, 16.479], [6.426, 4.051, 21.999], [10.212, 7.55, 23.384], [0.558, 2.695, 12.459], [7.658, 2.403, 20.158], [7.26, 11.078, 18.646], [0.584, 6.318, 16.582], [8.952, 4.049, 21.805], [1.468, 6.314, 18.431], [0.674, 4.161, 16.2], [7.542, 5.801, 22.288], [3.034, 11.067, 19.566], [8.955, 11.049, 21.805], [0.856, 5.801, 23.81], [5.258, 4.437, 19.035], [9.249, 0.828, 19.651], [0.855, 2.299, 23.816], [6.112, 9.302, 23.814], [6.429, 11.049, 21.996], [4.955, 4.051, 23.386], [3.181, 6.668, 15.076], [4.426, 2.071, 19.152], [6.431, 7.552, 22.002], [4.963, 11.049, 23.387], [1.179, 11.051, 22.0], [3.705, 11.047, 21.806], [10.152, 2.436, 20.018], [8.955, 7.552, 21.802], [-0.032, 5.736, 19.837], [2.298, 9.302, 22.289], [2.292, 2.301, 22.289], [2.3, 2.344, 20.217], [2.794, 5.942, 20.089], [1.182, 7.552, 21.994], [4.297, 1.547, 14.942], [10.206, 4.049, 23.389], [9.442, 1.079, 17.558], [7.547, 9.301, 22.29], [0.862, 9.299, 23.812], [0.118, 8.011, 18.586], [7.889, 8.11, 12.432], [4.888, 9.766, 19.402], [4.243, 8.8, 10.882], [2.904, 10.943, 17.454], [2.532, 9.194, 20.211], [10.331, 4.216, 13.168], [5.916, 7.493, 19.122], [6.555, 9.259, 18.641], [5.286, 9.264, 16.849], [0.801, 11.082, 17.09], [7.952, 9.15, 17.15], [4.446, 7.568, 16.037], [5.471, 6.295, 16.708], [1.579, 4.712, 14.224], [1.47, 9.961, 13.214], [4.328, 10.783, 16.25], [0.212, 9.579, 16.169], [5.999, 4.245, 12.832], [8.136, 1.413, 13.442], [5.954, 1.462, 16.818], [7.33, 10.169, 14.648], [3.141, 7.483, 17.93], [1.105, 2.136, 16.15], [7.368, 8.354, 14.197], [9.729, 4.225, 14.844]]}, "run_times": ["melt and quench of 2 cells with the learned potential PET-MAD, 64 runs (169 atoms): 2,472 to 5,498 s each on 4 vCPUs (AMD EPYC, Intel Xeon).", "r²SCAN relaxation, 127 runs (169 atoms): 113 to 826 s each on 16 vCPUs (AMD EPYC, Intel Xeon).", "HSE06 single point, 4 runs (169 atoms): 507 to 950 s each on 16 vCPUs (AMD EPYC, Intel Xeon)."]}